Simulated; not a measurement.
{"formula": "K2ScCl5", "space_group": "Pnma", "property": "relaxed structure and formation energy", "method": {"name": "r²SCAN+rVV10", "program": "dft"}, "notes": ["A learned potential took the relaxation's first steps, and DFT finished it. No distortion of lower symmetry was looked for, except any that an order of spins or orbitals brings, so the crystal may be unstable against one.", "The hull is built from a list of measured and predicted phases of these elements, in the same method. Most of those were relaxed by a learned potential and then loosely by DFT, which in a few left the potential's cell as it was.", "In our tests the cohesive energies of 22 transition metals missed by 0.4 eV per atom on average, and a compound carries its elements' errors in proportion.", "A label such as K1 counts that element's sites, in the structure's order.", "The formation energy is relative to bcc K, hcp Sc (ferromagnetic in r²SCAN+rVV10, unlike the real metal; the moments lower that metal by about 40 meV per Sc atom) and Cl₂ molecules.", "Our list of phases has no other structure of this formula, so none was compared.", "The gap of a halide in r²SCAN+rVV10 is typically 25 to 35% too narrow, by our tests."], "structure": {"cell": {"a": 8.888, "b": 6.958, "c": 13.932}, "sites": [["K", "4c", 0.0429, 0.25, 0.2019], ["K", "4c", 0.3173, 0.25, 0.9134], ["Sc", "4c", 0.306, 0.25, 0.5604], ["Cl", "4a", 0, 0, 0], ["Cl", "4c", 0.2207, 0.25, 0.3895], ["Cl", "4c", 0.4554, 0.25, 0.7074], ["Cl", "8d", 0.1436, 0.5069, 0.6088]], "relaxed_in": "r²SCAN+rVV10", "before_relaxation": {"source": "a calculated one from the Alexandria database", "space_group": "Pnma", "cell": {"a": 9.299, "b": 7.093, "c": 14.21}, "sites": [["K", "4c", 0.0371, 0.25, 0.2049], ["K", "4c", 0.3341, 0.25, 0.9154], ["Sc", "4c", 0.3129, 0.25, 0.559], ["Cl", "4a", 0, 0, 0], ["Cl", "4c", 0.2255, 0.25, 0.3909], ["Cl", "4c", 0.4509, 0.25, 0.7061], ["Cl", "8d", 0.154, 0.5023, 0.6069]]}}, "values": {"formation_energy_eV_per_atom": -2.439, "energy_above_hull_meV_per_atom": 11, "cohesive_energy_eV_per_atom": 4.02, "band_gap_eV": 4.12, "gap_is_direct": true, "least_direct_gap_eV": 4.12, "density_g_per_cm3": 2.32, "volume_Å3_per_atom": 26.92, "magnetic_order": "none", "dimensions_of_bonding": 3, "is_polar": false, "nearest_neighbours_Å": {"Sc–Cl": 2.39, "K–Cl": 3.05}, "neighbours": {"K1 and K2": "10 Cl at 3.05 to 3.63 Å", "Sc": "6 Cl at 2.39 to 2.59 Å [ScCl₆ octahedron, angles 84 to 97°]", "Cl1": "2 Sc at 2.59 Å (180° apart) and 4 K (2 at 3.33 and 2 at 3.53 Å)", "Cl2": "1 Sc at 2.50 Å and 4 K (1 at 3.05, 1 at 3.13 and 2 at 3.51 Å)", "Cl3 and Cl4": "1 Sc at 2.39 to 2.44 Å and 4 K at 3.12 to 3.63 Å"}, "lowest_mixture_of_other_formulas": [{"formula": "K3ScCl6", "space_group": "P2_1/c", "share_of_atoms": 0.833, "formation_energy_eV_per_atom": -2.438, "structure_is_from": "the Materials Project"}, {"formula": "ScCl3", "space_group": "R-3", "share_of_atoms": 0.167, "formation_energy_eV_per_atom": -2.51, "structure_is_from": "the Materials Project"}], "energy_above_that_mixture_meV_per_atom": 11}, "notes_on_the_results": {"notes": ["Through its 6 Cl, Sc shares corners with 2 Sc (Sc–Cl–Sc 180°). That count leaves out K.", "No moments survive from a start with parallel spins.", "The band gap is direct, at Γ. The conduction bands are as low at the zone-boundary point k = (0.5, 0, 0.5), to within 0.01 eV. Here k is in the reciprocal axes of the conventional cell."], "on_the_method": {"known_error": "On compounds with a large volume per atom in our tests, it missed measured formation enthalpies by 0.06 eV per atom and volumes by 1.7% on average. Its competing phases and elements may have used any of our builds. Put on one zero, their energies agreed within 0.13 meV per atom in nine of ten, but about one magnetic run in fifty ended in another state."}}, "run_times": {"relaxation_and_ground_state": ["The learned potential PET-MAD, first guess at the structure, which DFT may not use (32 atoms): 20 s on 4 vCPUs (Intel Xeon).", "r²SCAN+rVV10 single point, 2 runs (32 atoms): 17 s (12 k-points, spin-polarised) and 21 s (48 k-points) on 16 vCPUs (Intel Xeon).", "r²SCAN+rVV10 relaxation (32 atoms, 12 k-points, 6 steps): 28 s on 16 vCPUs (Intel Xeon).", "r²SCAN+rVV10 single point with band energies, 3 runs (32 atoms, 12 k-points): from 8 s (bands at 9 k-points) to 28 s (bands at 51 k-points) on 16 vCPUs (Intel Xeon), summing to 59 s.", "Together these used 35 vCPU-minutes."]}}